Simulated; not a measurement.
{"formula": "SmCrTeO6", "space_group": "P-31c", "property": "lattice thermal conductivity", "of": {"temperature_K": 300}, "method": {"name": "the phonons' Boltzmann equation with three-phonon, four-phonon and isotope scattering but none by spins, and wave-like tunnelling between branches, on forces from r²SCAN+U", "program": "Our DFT code, phono3py 4.13 and FourPhonon 1.3, with our own scripts for the force constants", "known_error": "In our test of r²SCAN near 300 K on 44 crystals that are bonded in three dimensions, it lay typically 13% above single crystals' measured values and 50% above polycrystals', and one in ten was off by a factor of 2. None of those was a metal or a magnet, or held hydrogen."}, "notes": ["The crystal is taken as perfectly ordered, and any mixing of its elements on one kind of site, as in a solid solution, would usually lower the conductivity, and greatly if their masses differ widely.", "The conductivity is a mean over directions, for the perfect lattice as it is at 0 K, whether or not that survives to this temperature.", "The force constants were fitted to the forces in 40 randomly displaced supercells, with Born charges found by perturbation theory in our DFT code with PBEsol+U, on the crystal as relaxed in that, with a U of 2.8 eV on Cr.", "The strongest bonds set the cubic forces' share, which says little of a loosely held atom.", "The carriers' medians are weighted by the heat that each mode carries, and that of the free path needn't be the product of the other two. These medians follow whichever modes still carry the heat, so more scattering can raise them.", "Branches are counted from the lowest at each wavevector.", "The phonons' mesh has 405 wavevectors, and a listed mode's share of the heat is that of all its equivalent wavevectors together. The modes nearest Γ also stand for the longer waves that the mesh misses, so their shares, and those of the lowest frequencies, depend on the mesh.", "Tunnelling between branches is in the conductivity, and is left out of the shares of the heat and of the medians.", "The 4f levels of Sm, which scatter phonons and hold heat in a real crystal, are left out.", "The heat capacity and the diffusivity too are the vibrations' alone.", "Wavevectors q are in the reciprocal axes of the conventional cell.", "Our tests of these vibrations against measurement had no crystal with a partly filled 4f shell in the core.", "The values leave out spin–orbit coupling.", "The remaining notes are on the crystal's structure and ground state.", "Sm is calculated as trivalent, with its 4f electrons held in the core, so their moment and levels are left out. Its PAW file is pslibrary's, regenerated with an added f projector that was set by agreement with VASP.", "Sm's empty 4f level may really lie below the conduction band, and narrow the gap.", "In our tests on oxides, the gap in r²SCAN with a U missed measured ones by 0.5 eV on average, and was about as often too wide as too narrow.", "The ground state's values with spin–orbit coupling are our DFT code's without it, plus the changes that VASP finds in r²SCAN+U, since our DFT code can't add it with our PAW files that hold 4f electrons in the core.", "r²SCAN+U can choose the wrong magnetic order, or give one to a crystal that really has none."], "values": {"conductivity_W_per_m_K": 9.1, "conductivity_by_axis_W_per_m_K": {"a": 9.6, "b": 9.6, "c": 8.0}, "isotopically_pure_conductivity_W_per_m_K": 9.3, "conductivity_in_100_nm_grains_W_per_m_K": 6.2, "conductivity_by_axis_within_one_100_nm_grain_W_per_m_K": {"a": 6.7, "b": 6.7, "c": 5.3}, "frequency_below_which_heat_is_carried_in_100_nm_grains_cm-1": {"50%": 89, "90%": 327}, "percent_of_heat_by_the_lowest_three_branches_in_100_nm_grains": 49, "lattice_thermal_diffusivity_mm2_per_s": 3.8, "isochoric_heat_capacity_MJ_per_m3_K": 2.39, "heat_carriers": {"median_free_path_nm": 32, "median_speed_km_per_s": 2.7, "median_lifetime_ps": 11, "percent_of_heat_capacity_that_carries_half_the_heat": 1.8}, "frequency_below_which_heat_is_carried_cm-1": {"50%": 72, "90%": 266}, "percent_of_heat_by_frequency_cm-1": {"0 to 50": 22, "50 to 100": 49, "100 to 150": 10, "150 to 200": 5, "200 to 250": 3, "250 to 300": 2, "300 to 350": 6, "over 350": 4}, "percent_of_heat_by_branch": {"1": 19, "2": 18, "3": 24, "4": 6, "5": 6, "6": 3, "7 to 54": 24}, "modes_that_carry_the_most_heat": [{"branch": 3, "at": "q = (1/9, 0, 0)", "equivalent_wavevectors": 6, "frequency_cm-1": 56, "speed_km_per_s": 6.4, "lifetime_ps": 31, "percent_of_heat": 7.4}, {"branch": 3, "at": "q = (1/9, 0, 1/5)", "equivalent_wavevectors": 12, "frequency_cm-1": 68, "speed_km_per_s": 6.1, "lifetime_ps": 15, "percent_of_heat": 5.3}, {"branch": 1, "at": "q = (1/9, 0, 1/5)", "equivalent_wavevectors": 12, "frequency_cm-1": 34, "speed_km_per_s": 3.1, "lifetime_ps": 55, "percent_of_heat": 5.2}, {"branch": 3, "at": "q = (0, 0, 1/5)", "equivalent_wavevectors": 2, "frequency_cm-1": 37, "speed_km_per_s": 5.5, "lifetime_ps": 81, "percent_of_heat": 4.0}, {"branch": 2, "at": "q = (1/9, 0, 1/5)", "equivalent_wavevectors": 12, "frequency_cm-1": 36, "speed_km_per_s": 3.8, "lifetime_ps": 24, "percent_of_heat": 3.1}, {"branch": 1, "at": "q = (1/9, 0, 0)", "equivalent_wavevectors": 6, "frequency_cm-1": 24, "speed_km_per_s": 2.7, "lifetime_ps": 46, "percent_of_heat": 1.9}, {"branch": 5, "at": "q = (1/9, 0, 2/5)", "equivalent_wavevectors": 12, "frequency_cm-1": 90, "speed_km_per_s": 5.0, "lifetime_ps": 10, "percent_of_heat": 1.9}, {"branch": 2, "at": "q = (1/9, 0, 0)", "equivalent_wavevectors": 6, "frequency_cm-1": 34, "speed_km_per_s": 4.0, "lifetime_ps": 20, "percent_of_heat": 1.9}], "heat_capacity_weighted_anharmonic_linewidth_percent_of_frequency": 0.87, "cubic_forces_at_classical_thermal_displacements_percent_of_harmonic": 13, "four_phonon_percent_of_heat_carrying_phonons_scattering": 4, "tunnelling_percent_of_conductivity": 4}, "structure": {"cell": {"a": 5.144, "c": 10.007}, "sites": [["Sm", "2b", 0, 0, 0], ["Cr", "2c", "1/3", "2/3", 0.25], ["Te", "2d", "2/3", "1/3", 0.25], ["O", "12i", 0.009, 0.3702, 0.6427]], "relaxed_in": "r²SCAN+U (U = 1 eV on Cr)", "starting_structure": "a calculated one from the Materials Project"}, "ground_state": {"method": "r²SCAN+U", "program": "our DFT code", "energy_above_hull_meV_per_atom": 0, "magnetic_order_without_4f_moments": "antiferromagnetic"}, "notes_on_the_results": {"notes": ["The forces are those of the antiferromagnetic state that was calculated, at 0 K. Its spins then have less symmetry than the crystal, so the fit averages the force constants over their domains, and misses the harmonic forces by 0.9%. Heat that the spins carry is left out, and so is their scattering of phonons. That scattering would lower the lattice's part, above all where the spins are disordered. In our test at 300 K, MnF₂, MnO and MnTe, and NiO and Fe₂O₃ with a U, came out at 0.7 to 1.4 times their measured conductivities, but Cr₂O₃ at 3.4 times.", "The conductivity would be 4% higher without four-phonon scattering, and 1% higher in the relaxation-time approximation.", "Our own correction for the longest sound waves, which phono3py's mesh samples poorly, gives 12% of the conductivity.", "The grains' walls are taken to scatter every phonon. The conductivity in grains includes 0.34 W/(m K) of tunnelling, which was calculated again with the walls' scattering added to the modes' widths. The values by axis within one grain include tunnelling.", "Tunnelling isn't calculated again for the mean values without four-phonon scattering and with one isotope of each element, but is held at 0.34 W/(m K).", "By the fitted force constants, the lowest optical mode at Γ is 102 cm⁻¹, moving the atoms mostly perpendicular to c, with 99% of its kinetic energy on Sm; and the lowest mode of the waves that double the cell, at M, is 44 cm⁻¹, moving the atoms mostly perpendicular to c, with 61% of its kinetic energy on Sm, 19% on Te and 13% on O. A mode can be low because its atoms are heavy, so these shares needn't show which atom is held most loosely.", "A separate calculation of its harmonic spectrum, by frozen waves, found no imaginary mode at its own wavevectors."]}, "run_times": {"this_property": ["Drawing of randomly displaced supercells: 3 s on 4 vCPUs (AMD EPYC).", "Our DFT code, r²SCAN+U single point, 44 runs (spin-polarised): from 28 s (180 atoms, 1 k-point) to 2.8 min (180 atoms, 4 k-points) on 16 vCPUs, summing to 46 min.", "Our DFT code, PBEsol+U single point (36 atoms, 24 k-points, spin-polarised): 59 s on 4 vCPUs (AMD EPYC).", "Our DFT code, PBEsol+U single point (36 atoms, 90 k-points, spin-polarised): 47 s on 16 vCPUs (AMD EPYC).", "Our DFT code, PBEsol+U relaxation (36 atoms, 24 k-points, spin-polarised, 6 steps): 91 s on 16 vCPUs (AMD EPYC).", "Our DFT code, PBEsol+U single point with band energies, 3 runs (36 atoms, 90 k-points, spin-polarised): from 46 s (bands at 10 k-points) to 91 s (bands at 75 k-points) on 16 vCPUs (AMD EPYC), summing to 3.4 min.", "Our DFT code, PBEsol+U DFPT permittivity and Born charges with their ground state (36 atoms, 45 k-points, 96-point k-mesh for the field's response in a reduced basis, spin-polarised): 13 min on 16 vCPUs (AMD EPYC).", "phono3py and FourPhonon, phonon Boltzmann transport with three-phonon scattering and randomly sampled four-phonon processes, after a fit of force constants to given forces (18 atoms, 405 three-phonon q-points): 3.1 min on 16 vCPUs (AMD EPYC).", "Together these used 18 vCPU-hours."]}}